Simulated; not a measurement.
{"formula": "MgCuGa", "space_group": "P-62m", "property": "relaxed structure and formation energy", "method": {"name": "r²SCAN", "program": "dft", "known_error": "On alloys and other crystals with few anions or none in our tests, it missed measured formation enthalpies by 0.05 eV per atom and volumes by 1.5% on average. Its competing phases and elements may have used any of our builds. Put on one zero, their energies agreed within 0.13 meV per atom in nine of ten, but about one magnetic run in fifty ended in another state."}, "notes": ["A learned potential took the relaxation's first steps, and DFT finished it. No distortion of lower symmetry was looked for, except any that an order of spins or orbitals brings, so the crystal may be unstable against one.", "The hull is built from a list of measured and predicted phases of these elements, in the same method. Most of those were relaxed by a learned potential and then loosely by DFT, which in a few left the potential's cell as it was.", "In our tests the cohesive energies of 22 transition metals missed by 0.4 eV per atom on average, and a compound carries its elements' errors in proportion.", "The states at the Fermi level are averaged over about 0.1 eV.", "A label such as Cu1 counts that element's sites, in the structure's order.", "The formation energy is relative to hcp Mg, fcc Cu and α-Ga."], "values": {"formation_energy_eV_per_atom": -0.165, "energy_above_hull_meV_per_atom": 60, "cohesive_energy_eV_per_atom": 2.98, "band_gap_eV": 0.0, "states_at_fermi_level_per_eV_per_atom": 0.27, "unenhanced_sommerfeld_coefficient_mJ_per_K2_per_mol_of_atoms": 0.64, "density_g_per_cm3": 5.66, "volume_Å3_per_atom": 15.4, "magnetic_order": "none", "dimensions_of_bonding": 3, "is_polar": false, "nearest_neighbours_Å": {"Cu–Ga": 2.58, "Mg–Cu": 2.72}, "neighbours": {"Mg": "5 Cu (1 at 2.72 and 4 at 2.73 Å), 6 Ga (2 at 2.86 and 4 at 2.91 Å) and 2 Mg at 3.08 Å", "Cu1": "6 Ga at 2.58 Å and 3 Mg at 2.72 Å", "Cu2": "3 Ga at 2.58 Å, 6 Mg at 2.73 Å and 2 Cu at 3.08 Å", "Ga": "4 Cu at 2.58 Å, 6 Mg (2 at 2.86 and 4 at 2.91 Å) and 2 Ga at 3.08 Å [anticuboctahedron]"}, "lowest_mixture_of_other_formulas": [{"formula": "Mg2Cu3Ga", "space_group": "P6_3/mmc", "share_of_atoms": 0.5, "formation_energy_eV_per_atom": -0.238, "structure_is_from": "Alexandria"}, {"formula": "MgCuGa2", "space_group": "Cmcm", "share_of_atoms": 0.333, "formation_energy_eV_per_atom": -0.187, "structure_is_by_analogy": true}, {"formula": "MgGa", "space_group": "Cmcm", "share_of_atoms": 0.167, "formation_energy_eV_per_atom": -0.173, "structure_is_by_analogy": true}], "energy_above_that_mixture_meV_per_atom": 46}, "structure": {"cell": {"a": 7.204, "c": 3.084}, "sites": [["Mg", "3f", 0.378, 0, 0], ["Cu", "1a", 0, 0, 0], ["Cu", "2d", "1/3", "2/3", 0.5], ["Ga", "3g", 0.7123, 0, 0.5]], "relaxed_in": "r²SCAN", "before_relaxation": {"source": "a calculated one from the Open Quantum Materials Database", "space_group": "P-62m", "cell": {"a": 7.258, "c": 3.131}, "sites": [["Mg", "3f", 0.3791, 0, 0], ["Cu", "1a", 0, 0, 0], ["Cu", "2d", "1/3", "2/3", 0.5], ["Ga", "3g", 0.7138, 0, 0.5]]}}, "notes_on_the_results": {"notes": ["The crystal lies 60 meV per atom above another structure of this formula, one from our own calculations in space group Cmcm. That structure has a formation energy of −0.224 eV per atom and 15.3 Å³ per atom, and is listed with 12 atoms in its primitive cell. On its own mesh of k-points, that structure's gap is zero in r²SCAN.", "The relaxed crystal is itself among the listed phases, one built by analogy with a form of MgAuGa.", "No lower state came from starting with parallel spins."]}, "run_times": {"relaxation_and_ground_state": ["The learned potential PET-MAD, first guess at the structure, which DFT may not use (9 atoms): 13 s on 4 vCPUs (AMD EPYC).", "r²SCAN single point, 5 runs (9 atoms): from 12 s (275 k-points, light settings) to 29 s (784 k-points) on 4 vCPUs (Intel Xeon), summing to 1.8 min.", "r²SCAN relaxation (9 atoms, 300 k-points, 5 steps): 28 s on 4 vCPUs (Intel Xeon).", "r²SCAN relaxation (9 atoms, 784 k-points, 5 steps): 20 s on 16 vCPUs (Intel Xeon).", "r²SCAN single point with band energies (9 atoms, 468 k-points, bands at 152 k-points): 17 s on 16 vCPUs (Intel Xeon).", "Together these used 20 vCPU-minutes."]}}